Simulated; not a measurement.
{"formula": "Ba3Rh7Zn2", "space_group": "R-3m", "property": "relaxed structure and formation energy", "method": {"name": "r²SCAN", "program": "dft", "known_error": "On alloys and other crystals with few anions or none in our tests, it missed measured formation enthalpies by 0.05 eV per atom and volumes by 1.5% on average. Its competing phases and elements may have used any of our builds. Put on one zero, their energies agreed within 0.13 meV per atom in nine of ten, but about one magnetic run in fifty ended in another state."}, "notes": ["A learned potential took the relaxation's first steps, and DFT finished it. No distortion of lower symmetry was looked for, except any that an order of spins or orbitals brings, so the crystal may be unstable against one.", "In our tests the cohesive energies of 22 transition metals missed by 0.4 eV per atom on average, and a compound carries its elements' errors in proportion.", "The states at the Fermi level are averaged over about 0.1 eV.", "A label such as Ba1 counts that element's sites, in the structure's order.", "The formation energy is relative to bcc Ba, fcc Rh and hcp Zn.", "Our list of phases has no other structure of this formula, so none was compared."], "structure": {"cell": {"a": 5.589, "c": 25.333}, "sites": [["Ba", "3a", 0, 0, 0], ["Ba", "6c", 0, 0, 0.1394], ["Rh", "3b", 0, 0, 0.5], ["Rh", "18h", 0.1652, 0.8348, 0.253], ["Zn", "6c", 0, 0, 0.3348]], "relaxed_in": "r²SCAN", "before_relaxation": {"source": "a calculated one from the Alexandria database", "space_group": "R-3m", "cell": {"a": 5.637, "c": 25.802}, "sites": [["Ba", "3a", 0, 0, 0], ["Ba", "6c", 0, 0, 0.1402], ["Rh", "3b", 0, 0, 0.5], ["Rh", "18h", 0.1657, 0.8343, 0.2531], ["Zn", "6c", 0, 0, 0.3345]]}}, "values": {"formation_energy_eV_per_atom": -0.266, "energy_above_hull_meV_per_atom": 23, "cohesive_energy_eV_per_atom": 4.19, "band_gap_eV": 0.0, "states_at_fermi_level_per_eV_per_atom": 0.81, "unenhanced_sommerfeld_coefficient_mJ_per_K2_per_mol_of_atoms": 1.9, "density_g_per_cm3": 9.18, "volume_Å3_per_atom": 19.03, "magnetic_order": "none", "dimensions_of_bonding": 3, "is_polar": false, "nearest_neighbours_Å": {"Rh–Zn": 2.58, "Rh–Rh": 2.73, "Ba–Rh": 3.17, "Ba–Zn": 3.23}, "neighbours": {"Ba1": "6 Zn at 3.23 Å, 12 Rh at 3.46 Å and 2 Ba at 3.53 Å", "Ba2": "12 Rh (6 at 3.17, 3 at 3.29 and 3 at 3.30 Å) and 4 Ba (3 at 3.51 and 1 at 3.53 Å)", "Rh1": "6 Rh at 2.73 Å and 6 Ba at 3.30 Å [icosahedron]", "Rh2": "2 Zn at 2.58 and 2.62 Å, 5 Rh (1 at 2.73, 2 at 2.77 and 2 at 2.82 Å) and 5 Ba (2 at 3.17, 1 at 3.29 and 2 at 3.46 Å) [icosahedron]", "Zn": "6 Rh (3 at 2.58 and 3 at 2.62 Å), 3 Ba at 3.23 Å and 3 Zn at 3.23 Å"}, "lowest_mixture_of_other_formulas": [{"formula": "BaRh2", "space_group": "P4_332", "share_of_atoms": 0.5, "formation_energy_eV_per_atom": -0.195, "structure_is_from": "our own calculations"}, {"formula": "BaRh2Zn", "space_group": "R-3m", "share_of_atoms": 0.333, "formation_energy_eV_per_atom": -0.356, "structure_is_from": "Alexandria"}, {"formula": "RhZn", "space_group": "Pm-3m", "share_of_atoms": 0.167, "formation_energy_eV_per_atom": -0.436, "structure_is_from": "the Materials Project"}], "energy_above_that_mixture_meV_per_atom": 23}, "notes_on_the_results": {"notes": ["The hull is built from a list of measured and predicted phases of these elements, in the same method. Most of those were relaxed by a learned potential and then loosely by DFT, which in a few left the potential's cell as it was. Where a further search of such a phase's structure and magnetic order ended lower and lowers the hull, that result counts.", "The relaxed crystal is itself among the listed phases, one from Alexandria.", "No lower state came from starting with parallel or opposed spins."]}, "run_times": {"relaxation_and_ground_state": ["The learned potential PET-MAD, first guess at the structure, which DFT may not use (12 atoms): 13 s on 4 vCPUs (Intel Xeon).", "r²SCAN single point, 8 runs (12 atoms): from 12 s (196 k-points, light settings) to 26 s (196 k-points, spin-polarised, light settings) on 4 vCPUs (Intel Xeon), summing to 2.6 min.", "r²SCAN single point, 4 runs (spin-polarised, light settings): from 11 s (12 atoms, 196 k-points) to 24 s (24 atoms, 100 k-points) on 16 vCPUs, summing to 68 s.", "r²SCAN relaxation (12 atoms, 196 k-points, 4 steps): 6 s on 16 vCPUs (AMD EPYC).", "r²SCAN single point with band energies (12 atoms, 196 k-points, bands at 150 k-points): 10 s on 16 vCPUs (AMD EPYC).", "Together these used 34 vCPU-minutes."]}}